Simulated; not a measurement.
{"formula": "C13H10ClNO2", "space_group": "P-1", "property": "spin–orbit splittings at the band edges", "method": {"name": "r²SCAN with spin–orbit coupling", "program": "dft", "known_error": "In our tests on 11 semiconductors with no atom heavier than tellurium, r²SCAN's split-off energies were typically 5% under the measured ones (in Carrier and Wei, arXiv:cond-mat/0403409), while its gaps are usually too narrow, and its spin splittings have had only one test against measurement (Sakano et al., arXiv:1205.3005)."}, "notes": ["The bands, and so the gap, were made self-consistent with spin–orbit coupling, with no atom moved.", "The crystal has an inversion, which with time reversal keeps every level twofold, so no band's spins are split.", "Coordinates of k are in the reciprocal axes of the conventional cell.", "The remaining notes are on the crystal's structure and ground state.", "In a crystal of molecules, the gap in r²SCAN+rVV10 was typically 35 to 45% narrower than by G₀W₀ in our tests."], "values": {"r²SCAN_gap_without_the_coupling_eV": 2.29, "r²SCAN_gap_with_the_coupling_eV": 2.29, "valence_top_at": "zone-boundary point k = (0, 0.5, −0.5)", "conduction_bottom_at": "zone-boundary point k = (0.5, −0.5, 0.5)", "valence_spin_splitting_meV": 0, "valence_spin_splitting_coefficient_α_eV_Å": 0, "conduction_spin_splitting_meV": 0, "conduction_spin_splitting_coefficient_α_eV_Å": 0}, "structure": {"cell": {"a": 3.717, "b": 11.068, "c": 13.181, "alpha": 91.54, "beta": 90.27, "gamma": 98.1}, "sites": [["C", "2i", 0.0139, 0.0128, 0.2115], ["C", "2i", 0.0434, 0.4779, 0.7947], ["C", "2i", 0.0595, 0.9198, 0.2787], ["C", "2i", 0.0734, 0.2038, 0.7493], ["C", "2i", 0.1099, 0.4215, 0.7018], ["C", "2i", 0.1172, 0.6039, 0.8046], ["C", "2i", 0.1598, 0.0119, 0.8807], ["C", "2i", 0.2391, 0.4938, 0.6207], ["C", "2i", 0.2529, 0.2266, 0.8436], ["C", "2i", 0.2459, 0.9534, 0.3749], ["C", "2i", 0.2549, 0.6767, 0.7258], ["C", "2i", 0.2943, 0.1328, 0.9073], ["C", "2i", 0.3108, 0.6196, 0.6331], ["H", "2i", 0.0561, 0.7343, 0.3859], ["H", "2i", 0.0709, 0.5745, 0.1423], ["H", "2i", 0.12, 0.1058, 0.2339], ["H", "2i", 0.191, 0.9388, 0.9312], ["H", "2i", 0.2833, 0.4497, 0.5483], ["H", "2i", 0.3151, 0.7748, 0.7358], ["H", "2i", 0.3667, 0.3189, 0.8655], ["H", "2i", 0.4162, 0.6752, 0.5704], ["H", "2i", 0.4358, 0.1546, 0.979], ["H", "2i", 0.4994, 0.0852, 0.4559], ["O", "2i", 0.2867, 0.8784, 0.4417], ["O", "2i", 0.3708, 0.0702, 0.3881], ["N", "2i", 0.0338, 0.2956, 0.6845], ["Cl", "2i", 0.0213, 0.6722, 0.92]], "relaxed_in": "r²SCAN+rVV10", "starting_structure": "a measured one from the Crystallography Open Database"}, "ground_state": {"method": "r²SCAN+rVV10", "program": "dft", "energy_above_hull_meV_per_atom": 232, "magnetic_order": "none"}, "notes_on_the_results": {"notes": ["Without the coupling, neither edge is a threefold level that lies clear of the other bands, so no split-off energy is given."]}, "run_times": {"this_property": ["r²SCAN single point, 2 runs (54 atoms): 6 s (20 k-points) and 21 s (80 k-points) on 16 vCPUs (AMD EPYC).", "r²SCAN single point with band energies, 3 runs (54 atoms, 20 k-points): from 9 s (bands at 15 k-points) to 21 s (bands at 75 k-points) on 16 vCPUs (AMD EPYC), summing to 50 s.", "r²SCAN+SOC single point with band energies (54 atoms, 20 k-points, with a search for the band edges over many further k-points): 23 s on 16 vCPUs (AMD EPYC).", "Together these used 27 vCPU-minutes."]}}